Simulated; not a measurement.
{"formula": "La2Pt4Si3Sb", "space_group": "P-4m2", "property": "electric field gradients and quadrupole couplings", "method": {"name": "r²SCAN", "program": "dft", "known_error": "These runs use's own PAW data, which differ from the ground state's."}, "notes": ["The gradients are for atoms at rest. Vzz is the tensor's principal value of largest size. A coupling is the size of eQVzz/h, for the isotope's tabulated quadrupole moment Q (Stone, IAEA, INDC(NDS)-0833, 2021). A site's number counts its element's sites in the structure's order.", "Spin–orbit coupling is left out, which can move the gradients at and beside Pt and Sb. In our tests it moved some heavy elements' by next to nothing, and Bi's in Bi₂Se₃ by over half."], "values": {"sites": {"La": {"Vzz_1e21_V_per_m2": 6.2, "asymmetry": 0.37, "isotope": "139La", "quadrupole_coupling_size_MHz": 30.9, "highest_NQR_line_MHz": 6.53}, "Pt1": {"Vzz_1e21_V_per_m2": -3.64, "asymmetry": 0.0, "Vzz_axis": "along c"}, "Pt2": {"Vzz_1e21_V_per_m2": -3.74, "asymmetry": 0.0, "Vzz_axis": "along c"}, "Pt3": {"Vzz_1e21_V_per_m2": -5.94, "asymmetry": 0.34, "Vzz_axis": "along c (towards a neighbouring Si)"}, "Si1": {"Vzz_1e21_V_per_m2": -3.58, "asymmetry": 0.0}, "Si2": {"Vzz_1e21_V_per_m2": -0.66, "asymmetry": 0.27}, "Sb": {"Vzz_1e21_V_per_m2": -16.2, "asymmetry": 0.0, "isotope": "121Sb", "quadrupole_coupling_size_MHz": 213, "highest_NQR_line_MHz": 63.9}}}, "structure": {"cell": {"a": 4.394, "c": 10.077}, "sites": [["La", "2g", 0, 0.5, 0.2428], ["Pt", "1a", 0, 0, 0], ["Pt", "1b", 0.5, 0.5, 0], ["Pt", "2g", 0, 0.5, 0.6382], ["Si", "1c", 0.5, 0.5, 0.5], ["Si", "2g", 0, 0.5, 0.8792], ["Sb", "1d", 0, 0, 0.5]], "relaxed_in": "r²SCAN", "starting_structure": "a calculated one from the Alexandria database"}, "ground_state": {"method": "r²SCAN", "program": "dft", "energy_above_hull_meV_per_atom": 83, "magnetic_order": "none"}, "notes_on_the_results": {"notes": ["By Löwdin's projections in the DFT code, Pt1's d orbitals hold 8.98 electrons, and dxy + dx²−y² − (dxz + dyz)/2 − dz² is −0.01, with z along the axis of Vzz; Pt2's d orbitals hold 8.99 electrons, and dxy + dx²−y² − (dxz + dyz)/2 − dz² is −0.01, with z along the axis of Vzz; Pt3's d orbitals hold 8.97 electrons, and dxy + dx²−y² − (dxz + dyz)/2 − dz² is −0.01, with z along the axis of Vzz. These counts move charge from anions to cations, so they compare only between sites with like neighbours, and to about 0.03 electron. A positive imbalance makes Vzz more positive, but uneven p orbitals, which aren't counted, often outweigh it.", "The gradient at Pt1, Pt2 and Pt3 is what is left of large parts that cancel.", "At La, Si1, Si2 and Sb, a coarser mesh of k-points may change the gradient by up to a quarter, or by 0.04 × 10²¹ V/m² where it is small.", "We haven't compared a gradient at Pt1, Pt2 and Pt3 with measurement, so the known error doesn't cover it."]}, "run_times": {"this_property": ["r²SCAN single point with electric field gradients (10 atoms, 2,028 k-points): 2.4 min on 4 vCPUs (Intel Xeon).", "r²SCAN single point with electric field gradients on a coarser k-mesh as a check (10 atoms, 968 k-points): 1.8 min on 4 vCPUs (Intel Xeon).", "r²SCAN single point (10 atoms, 432 k-points): 34 s on 4 vCPUs (AMD EPYC).", "Together these used 19 vCPU-minutes."]}}